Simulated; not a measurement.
{"formula": "RhZn", "space_group": "Pm-3m", "property": "vacancy", "of": {"defect": "Zn vacancy", "ends_as": "Rh on Zn's site beside a vacancy of Rh", "charge": 0}, "method": {"name": "r²SCAN supercell, relaxed in a fixed cell", "program": "dft", "known_error": "In 25 pure metals the vacancy's energy was 0.3 eV from the measured one on average and up to 1.1 eV off; no alloy or metallic compound was checked, and of magnetic compounds only two oxides, whose O vacancies were 0.3 and 0.9 eV too high."}, "notes": ["It is in a supercell of 64 atoms that repeats every 10.3 Å.", "In the compound the chemical potential of Zn is at most its element's, and wherever it is lower, the vacancy costs less by as much."], "caution": "Some of these results are doubtful; see the notes after them.", "values": {"formation_energy_with_its_atom_put_in_its_element_eV": 2.61, "the_same_with_no_atom_moved_eV": 3.47, "element_as": "hcp Zn (space group P6_3/mmc)", "change_of_net_moment_muB": 0.0}, "structure": {"cell": {"a": 2.985}, "sites": [["Rh", "1a", 0, 0, 0], ["Zn", "1b", 0.5, 0.5, 0.5]], "relaxed_in": "r²SCAN", "starting_structure": "a calculated one from the Materials Project"}, "ground_state": {"method": "r²SCAN", "program": "dft", "energy_above_hull_meV_per_atom": 0, "magnetic_order": "none"}, "notes_on_the_results": {"notes": ["The energy with no atom moved is rough, since it adds the gain by relaxing as found on the relaxation's coarser k-points.", "Relaxing moves the nearest atoms: 8 Rh by between 2.43 Å inwards and 0.03 Å outwards; 6 Zn by between 0.08 Å inwards and 0.02 Å outwards. One Rh atom moves into the empty site and leaves its own, so the defect is an antisite beside a vacancy of Rh. The distances that shorten by 0.4 Å or more, to under 3.6 Å, are 3 Rh–Rh from 2.99 to 2.57 Å, 3 Rh–Rh from 4.22 to 2.62 Å, 1 Rh–Rh from 5.17 to 2.65 Å and 3 Rh–Zn from 4.95 to 3.10 Å.", "The final run's finer k-points raised the vacancy's energy by 0.18 eV, which is included. A learned potential (PET-OMat) gave DFT its first guess. It also pushed the atoms around this vacancy to look for other minima, and the lowest that it reached in that way led DFT to the form that counts. Such a search can miss a still lower one. Also relaxed: the same site from its first guess, 0.79 eV higher (its largest move is Rh's 0.06 Å). That comparison is only on the relaxation's coarser k-points."]}, "run_times": {"this_property": ["The learned potential PET-OMat, relaxations of a supercell with a vacancy (63 atoms, 1 defect position): 24 s on 16 vCPUs (Intel Xeon).", "r²SCAN relaxation in a fixed cell, 3 runs (3×3×3 k-mesh): from 17 s (63 atoms, 5 steps) to 44 s (63 atoms, 4 steps) on 16 vCPUs (AMD EPYC), summing to 97 s.", "r²SCAN single point, 5 runs (63 atoms): from 28 s (3×3×3 k-mesh, spin-polarised) to 1.8 min (6×6×6 k-mesh) on 16 vCPUs (AMD EPYC), summing to 5.5 min.", "r²SCAN single point, 3 runs: from 4 s (2 atoms, 864 k-points) to 43 s (63 atoms, 3×3×3 k-mesh) on 4 vCPUs (AMD EPYC), summing to 54 s.", "Together these used 2.1 vCPU-hours.", "Its runs, timed or not, include those on the perfect crystal, but not any shared ones behind its element's energy."]}}